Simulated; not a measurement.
{"formula": "MgSc2O4", "space_group": "Fd-3m", "property": "Seebeck coefficient against doping and temperature", "of": {"carriers": "electrons"}, "method": {"name": "Boltzmann equation at a constant relaxation time, on r²SCAN's bands with spin–orbit coupling", "program": "The DFT code and BoltzTraP2 26.3.1", "known_error": "In our only tests with gaps over 1 eV in r²SCAN, on three oxides and TiCoSb, whose gaps reach 2.2 eV, it fell short of all 14 measured coefficients, typically by a third."}, "notes": ["BoltzTraP2 interpolated the bands from 55 k-points that symmetry leaves distinct, and misses further points near the edges by about 2 meV.", "Each mass is that of one parabolic band with as many electrons and the same conductivity or Seebeck coefficient.", "While one sign of carrier conducts, the coefficient depends on how the relaxation time changes with energy, and not on its length. The second set of values has scattering in proportion to the density of states, which in doped crystals missed measurements by more, nearly always falling short, and sometimes had the wrong sign.", "The highest power factor is sought among the dopings of 10¹⁷ to 10²¹ per cm³ that give the coefficient the carriers' own sign, and leave the Fermi level within 0.5 eV of the gap.", "Doping only moves the Fermi level in the static crystal's bands, which is crude at 10²¹ per cm³. Phonon drag and polarons are left out, and whether the crystal can be so doped or so heated isn't calculated.", "The remaining notes are on the crystal's structure and ground state.", "The gap in r²SCAN is typically 20 to 30% too narrow, by our tests."], "structure": {"origin_choice": 2, "cell": {"a": 8.746}, "sites": [["Mg", "8a", 0.125, 0.125, 0.125], ["Sc", "16d", 0.5, 0.5, 0.5], ["O", "32e", 0.2588, 0.2588, 0.2588]], "relaxed_in": "r²SCAN", "starting_structure": "a calculated one from the Alexandria database"}, "values": {"net_doping_per_cm3": [1e+18, 1e+19, 1e+20, 1e+21], "seebeck_coefficient_microvolt_per_K": {"300 K": [-547, -350, -166, -48], "600 K": [-639, -441, -248, -91], "900 K": [-695, -497, -302, -130]}, "seebeck_coefficient_with_scattering_by_density_of_states_microvolt_per_K": {"300 K": [-495, -300, -124, -25], "600 K": [-586, -388, -198, -52], "900 K": [-638, -440, -245, -77]}, "conductivity_over_relaxation_time_1e18_per_ohm_m_s": {"300 K": [0.029, 0.29, 2.9, 25], "600 K": [0.028, 0.28, 2.7, 25], "900 K": [0.026, 0.26, 2.6, 24]}, "fermi_level_above_the_conduction_band_bottom_eV": {"300 K": [-0.1, -0.04, 0.04, 0.22], "600 K": [-0.25, -0.13, 0.0, 0.21], "900 K": [-0.43, -0.25, -0.07, 0.19]}, "conductivity_mass_in_electron_masses": {"300 K": [0.97, 0.97, 0.99, 1.1], "600 K": [1.0, 1.0, 1.0, 1.1], "900 K": [1.1, 1.1, 1.1, 1.2]}, "seebeck_mass_in_electron_masses": {"300 K": [1.5, 1.5, 1.5, 1.6], "600 K": [1.5, 1.5, 1.6, 1.6], "900 K": [1.6, 1.6, 1.6, 1.7]}, "highest_power_factor_over_relaxation_time_1e10_W_per_m_K2_s": {"300 K": 8.1, "600 K": 22, "900 K": 40}, "doping_at_that_power_factor_per_cm3": {"300 K": 2e+20, "600 K": 5e+20, "900 K": 9e+20}, "seebeck_coefficient_at_that_power_factor_microvolt_per_K": {"300 K": -129, "600 K": -136, "900 K": -137}, "gap_of_these_bands_eV": 4.44}, "ground_state": {"method": "r²SCAN", "program": "dft", "energy_above_hull_meV_per_atom": 45, "magnetic_order": "none"}, "notes_on_the_results": {"notes": ["The bands have a gap of 4.44 eV, against a gap of 4.46 eV without spin–orbit coupling.", "Within 0.3 eV of their bottom, the conduction bands have minima at Γ (one valley, shared by 2 bands)."]}, "run_times": {"this_property": ["r²SCAN+SOC single point with band energies, 3 runs (14 atoms, 4×4×4 k-mesh): from 7 s (bands at 16 k-points) to 13 s (bands at 53 k-points) on 16 vCPUs (AMD EPYC), summing to 27 s.", "BoltzTraP2, band interpolation and Boltzmann transport (14 atoms, 12 bands, 55 irreducible k-points): 7 s on 4 vCPUs (AMD EPYC).", "BoltzTraP2, band interpolation and search for valleys (14 atoms, 12 bands, 55 irreducible k-points): 3 s on 4 vCPUs (AMD EPYC).", "Together these used 7.9 vCPU-minutes."]}}